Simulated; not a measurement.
{"material": "amorphous Sn₆₇In₂₂Ga₁₁ oxide", "family": "amorphous oxide semiconductors", "design": {"base": "Sn", "second": "In", "second_percent": 22, "third": "Ga", "third_percent": 11, "fourth": null, "fourth_percent": 0}, "nominal_atomic_percent": {"Ga": 3.88, "In": 7.76, "O": 64.73, "Sn": 23.63}, "method": "One cell of this glass, which learned potentials quenched from the melt and DFT then relaxed. One cell's values scatter about the glass's. Springs kept the hot anions from pairing. So fast a quench leaves more disorder than a real glass has, and the composition may really crystallise or unmix. VASP then calculated the cells in r²SCAN+rVV10 at one k-point, without spin. A cell counts as relaxed if no force is over 0.15 eV/Å. A learned potential proposes how the ions follow a strain or a field, and directions in which it slides are pinned. That can leave one cell's modulus a fifth too high. The moduli are Voigt's averages, an upper bound. Neighbours are counted within 1.32 times the cation's usual distance to its three nearest anions, and their means are over the cations. The mean bond length averages each kind of bond's median. The formation energy is from the elements' crystals and molecules, whose runs had their own cutoff and k-meshes, with no correction. The electrons' responses are plain r²SCAN's. The spectrum is of independent electrons on a finer mesh, with the empty bands raised by HSE06's shift. Tauc's line is fitted where α is 30,000 to 200,000 per cm, and no gap is given where it ends well below the cells' lowest transitions. The index is at 633 nm, from ε∞ in a finite field, with that spectrum's dispersion.", "check_against_measurements": {"summary": "Against measurements on dense films and bulk glasses of oxides and oxynitrides, this method's mean error, and its root-mean-square error in a change, were: density 1% low and 5% (45 cases); Young's modulus 18% low and 21% (29 cases); index 1% high and 3% (34 cases); dielectric constant κ 3% low and 37% (76 cases); Tauc gap 13% low and 23% (31 cases, and 1 with no value). Over amorphous materials of all sorts, they were 1% high and 2% for 50 bond lengths, and 1% high and 13% for 53 coordination numbers. No formation energy or thermal conductivity was compared.", "properties": {"density": {"bar": "met", "least_change_taken_as_resolved": "12%"}, "Young's modulus": {"bar": "missed, with an error in a change of 21% (23% among films), against a bar of 11% and 64% for predicting no change", "least_change_taken_as_resolved": "26%"}, "refractive index": {"bar": "missed, with an error in a change of 4.1% among films, against a bar of 3.5% and 19% for predicting no change", "least_change_taken_as_resolved": "7%"}, "dielectric constant κ": {"bar": "missed, with an error in a change of 37% (45% among films), against a bar of 15% and 90% for predicting no change", "least_change_taken_as_resolved": "57%"}, "mean bond length": {"bar": "missed, with an error in a change of 2.7% among films, against a bar of 2% and 22% for predicting no change", "least_change_taken_as_resolved": "4%"}, "mean coordination number": {"bar": "missed, with an error in a change of 13% (15% among films), against a bar of 10% and 69% for predicting no change", "least_change_taken_as_resolved": "17%"}}}, "atoms_in_the_cell": {"Ga": 4, "In": 8, "O": 66, "Sn": 24}, "density_g_per_cm3": 6.696, "youngs_modulus_gpa": 130.827, "mean_coordination": 5.889, "mean_bond_length_angstrom": 2.086, "formation_energy_ev_per_atom": -1.789, "bulk_modulus_gpa": 124.883, "shear_modulus_gpa": 49.354, "failures": [], "structure_from_the_learned_potential": {"cubic_cell_side_angstrom": 10.843, "positions_angstrom": {"Ga": [[4.223, 3.491, 5.949], [6.093, 5.858, 7.269], [2.71, 9.37, 10.22], [8.896, 7.995, 7.024]], "In": [[5.297, 8.755, 6.45], [7.609, 9.487, 3.661], [1.05, 9.256, 7.47], [3.783, 6.517, 9.131], [7.121, 1.635, 0.972], [9.289, 6.202, 1.647], [0.872, 1.404, 10.007], [9.99, 9.584, 0.376]], "O": [[6.336, 10.074, 5.226], [10.041, 1.914, 4.488], [7.394, 2.805, 10.069], [0.061, 10.282, 9.276], [1.268, 8.349, 0.132], [9.943, 4.516, 2.672], [5.589, 0.478, 0.064], [4.712, 2.156, 8.962], [2.918, 3.87, 2.369], [2.647, 8.398, 8.689], [2.749, 9.108, 2.616], [1.645, 5.992, 6.392], [8.291, 4.76, 5.086], [4.175, 9.168, 0.47], [2.187, 6.338, 3.465], [4.498, 6.887, 7.181], [10.816, 7.669, 2.504], [4.856, 1.71, 6.427], [3.663, 6.608, 0.54], [1.252, 0.423, 4.109], [8.29, 10.74, 10.387], [6.306, 0.527, 2.725], [2.83, 0.353, 9.739], [10.533, 4.98, 8.515], [8.758, 1.986, 2.148], [8.334, 7.261, 3.347], [5.957, 4.074, 6.79], [6.925, 4.309, 3.016], [7.265, 0.88, 8.049], [3.961, 0.186, 4.036], [10.588, 3.033, 0.161], [6.326, 8.285, 10.079], [7.116, 6.49, 0.963], [6.58, 7.024, 5.754], [8.27, 3.753, 7.874], [1.019, 8.563, 5.327], [10.54, 0.081, 6.714], [5.244, 6.279, 2.829], [2.268, 2.947, 10.679], [9.32, 10.004, 2.595], [7.459, 2.104, 4.978], [4.973, 10.096, 8.078], [1.781, 2.01, 7.797], [0.086, 3.628, 6.391], [0.354, 0.281, 0.985], [3.507, 4.2, 7.494], [3.822, 8.292, 5.064], [9.833, 6.674, 5.937], [10.523, 7.846, 8.139], [1.94, 5.648, 9.237], [5.351, 3.093, 1.078], [2.547, 10.481, 6.537], [9.453, 7.63, 10.702], [3.357, 1.018, 1.659], [4.68, 2.655, 3.929], [4.441, 4.992, 4.814], [0.76, 5.847, 0.808], [8.006, 6.481, 7.853], [0.946, 2.389, 2.574], [8.931, 5.274, 10.521], [8.077, 9.318, 8.072], [5.916, 8.841, 2.474], [5.837, 5.724, 9.176], [10.052, 1.941, 8.744], [8.947, 8.989, 5.357], [2.393, 2.616, 5.261]], "Sn": [[9.242, 3.53, 9.659], [8.612, 3.239, 3.754], [2.745, 1.98, 3.393], [4.024, 2.013, 0.015], [6.518, 2.733, 8.168], [3.57, 0.861, 7.795], [4.865, 4.276, 2.67], [5.396, 7.487, 1.104], [9.398, 4.926, 6.736], [9.225, 0.191, 8.29], [2.472, 9.7, 4.55], [6.536, 10.199, 9.402], [10.242, 7.829, 4.371], [0.655, 1.694, 5.943], [5.833, 1.108, 4.682], [1.948, 7.359, 1.82], [1.583, 4.39, 7.618], [4.575, 10.317, 2.102], [1.06, 3.934, 1.362], [7.569, 6.642, 9.866], [10.426, 0.881, 2.744], [3.109, 6.426, 5.217], [0.291, 6.726, 9.718], [6.928, 6.023, 4.094]]}}, "structure_relaxed_by_dft": {"cubic_cell_side_angstrom": 10.816, "positions_angstrom": {"Ga": [[4.21, 3.487, 5.918], [6.098, 5.836, 7.249], [2.695, 9.342, 10.173], [8.866, 7.97, 6.987]], "In": [[5.3, 8.735, 6.447], [7.585, 9.465, 3.653], [1.051, 9.231, 7.439], [3.789, 6.459, 9.107], [7.108, 1.64, 0.969], [9.267, 6.179, 1.631], [0.864, 1.39, 10.002], [9.961, 9.534, 0.405]], "O": [[6.318, 10.055, 5.214], [10.018, 1.913, 4.485], [7.367, 2.78, 10.034], [0.058, 10.236, 9.264], [1.255, 8.328, 0.123], [9.946, 4.51, 2.672], [5.558, 0.476, 0.077], [4.703, 2.163, 8.941], [2.906, 3.883, 2.362], [2.615, 8.336, 8.653], [2.751, 9.08, 2.602], [1.639, 5.962, 6.431], [8.274, 4.756, 5.076], [4.163, 9.138, 0.454], [2.119, 6.324, 3.479], [4.516, 6.886, 7.187], [10.786, 7.682, 2.462], [4.853, 1.704, 6.416], [3.643, 6.576, 0.553], [1.241, 0.41, 4.106], [8.263, 10.69, 10.375], [6.292, 0.552, 2.711], [2.816, 0.355, 9.713], [10.5, 4.978, 8.52], [8.744, 1.976, 2.152], [8.318, 7.249, 3.328], [5.956, 4.062, 6.739], [6.912, 4.304, 2.999], [7.244, 0.869, 8.026], [3.955, 0.196, 4.011], [10.553, 3.015, 0.171], [6.3, 8.249, 10.037], [7.089, 6.483, 0.977], [6.6, 7.036, 5.743], [8.26, 3.729, 7.838], [1.034, 8.528, 5.307], [10.51, 0.072, 6.7], [5.224, 6.294, 2.831], [2.254, 2.962, 10.646], [9.301, 9.973, 2.596], [7.438, 2.117, 4.976], [4.945, 10.075, 8.068], [1.777, 2.021, 7.788], [0.09, 3.618, 6.385], [0.367, 0.261, 0.991], [3.519, 4.199, 7.488], [3.821, 8.271, 5.054], [9.819, 6.663, 5.892], [10.496, 7.825, 8.1], [1.951, 5.6, 9.244], [5.341, 3.113, 1.072], [2.544, 10.469, 6.514], [9.422, 7.59, 10.644], [3.35, 1.037, 1.646], [4.672, 2.674, 3.927], [4.417, 5.011, 4.803], [0.742, 5.838, 0.797], [7.99, 6.448, 7.835], [0.952, 2.372, 2.561], [8.859, 5.22, 10.524], [8.029, 9.281, 8.043], [5.916, 8.843, 2.447], [5.831, 5.655, 9.17], [10.025, 1.919, 8.724], [8.935, 8.994, 5.332], [2.386, 2.609, 5.252]], "Sn": [[9.215, 3.51, 9.632], [8.6, 3.238, 3.751], [2.745, 1.984, 3.382], [4.013, 2.043, 0.01], [6.505, 2.723, 8.122], [3.562, 0.865, 7.78], [4.851, 4.292, 2.662], [5.374, 7.476, 1.099], [9.391, 4.924, 6.722], [9.198, 0.166, 8.282], [2.482, 9.679, 4.532], [6.505, 10.168, 9.386], [10.219, 7.832, 4.335], [0.647, 1.685, 5.934], [5.823, 1.113, 4.667], [1.948, 7.337, 1.812], [1.589, 4.337, 7.636], [4.577, 10.314, 2.064], [1.036, 3.935, 1.374], [7.547, 6.607, 9.85], [10.408, 0.87, 2.745], [3.064, 6.422, 5.221], [0.323, 6.731, 9.674], [6.917, 6.018, 4.085]]}}, "run_times": ["melt and quench on the learned potential PET-MAD-S 1.6 (with VASP's single points, to correct its pressure), 6 runs (102 atoms): 3,422 to 5,013 s each on 16 vCPUs (AMD EPYC, Intel Xeon).", "r²SCAN+rVV10 relaxation in VASP, 6 runs (102 atoms): 712 to 9,335 s each on 16 vCPUs (AMD EPYC, Intel Xeon).", "r²SCAN response to a field in VASP, 3 runs (102 atoms): 1,257 to 3,585 s each on 16 vCPUs (AMD EPYC, Intel Xeon).", "r²SCAN+rVV10 force constants in VASP, 3 runs (102 atoms): 1,266 to 1,491 s each on 16 vCPUs (AMD EPYC, Intel Xeon).", "r²SCAN+rVV10 elastic constants in VASP, 4 runs (102 atoms): 2,110 to 3,050 s each on 16 vCPUs (AMD EPYC, Intel Xeon).", "HSE06 levels in VASP, 3 runs (102 atoms): 271 to 350 s each on 16 vCPUs (AMD EPYC, Intel Xeon).", "r²SCAN optical spectrum in VASP, 3 runs (102 atoms): 1,630 to 2,199 s each on 16 vCPUs (AMD EPYC, Intel Xeon).", "r²SCAN+rVV10 elastic constants in VASP, with no result: 2,129 s on 16 vCPUs (AMD EPYC)."]}